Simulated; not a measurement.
{"formula": "TaV4Al3", "space_group": "Pmmm", "property": "magnetic ordering temperature, exchange couplings and magnons", "method": {"name": "r²SCAN linear response, with a classical Monte Carlo", "program": "The DFT code and UppASD 6.0.2"}, "notes": ["The spins are turned slightly, with all the electrons free to relax, and the energy is mapped on E = −Σ J e·e over pairs of unit vectors, so a positive J favours parallel spins.", "The Curie–Weiss temperature is much rougher than an ordering temperature, and can have the wrong sign where couplings compete.", "A coupling's neighbours are the number of such pairs that an atom of its first site has, on average.", "An element's sites are numbered as they come in the structure.", "The values leave out spin–orbit coupling.", "The remaining notes are on the crystal's structure and ground state.", "r²SCAN can give a metal moments that are too large, or that the real one lacks, and can choose the wrong order."], "caution": "Some of these results are doubtful; see the notes after them.", "structure": {"cell": {"a": 3.514, "b": 4.065, "c": 8.364}, "sites": [["Ta", "1a", 0, 0, 0], ["V", "2r", 0, 0.5, 0.2586], ["V", "2s", 0.5, 0, 0.2545], ["Al", "1c", 0, 0, 0.5], ["Al", "1f", 0.5, 0.5, 0], ["Al", "1h", 0.5, 0.5, 0.5]], "relaxed_in": "r²SCAN", "starting_structure": "a calculated one from the Alexandria database"}, "values": {"neel_temperature_K": 765, "mean_field_temperature_K": 1130, "curie_weiss_temperature_K": -907, "model_keeps_the_order": true, "magnon_bandwidth_meV": 577, "fastest_magnon_speed_km_per_s": 130, "slowest_magnon_speed_km_per_s": 78, "mean_spins_with_what_they_induce_μB": {"V1": 1.47, "V2": 1.2}, "chief_couplings": [{"pair": "V1–V2", "distance_Å": 2.69, "neighbours": 4, "spins": "opposed", "J_meV": -63.1}, {"pair": "V1–V2", "distance_Å": 4.88, "neighbours": 4, "spins": "parallel", "J_meV": 8.8}, {"pair": "V1–V1", "distance_Å": 3.51, "neighbours": 2, "spins": "parallel", "J_meV": -16.4}, {"pair": "V1–V1", "distance_Å": 4.04, "neighbours": 1, "spins": "opposed", "J_meV": 2.3}, {"pair": "V1–V1", "distance_Å": 4.07, "neighbours": 2, "spins": "parallel", "J_meV": -8.9}, {"pair": "V1–V1", "distance_Å": 4.33, "neighbours": 1, "spins": "parallel", "J_meV": 52.1}, {"pair": "V1–V1", "distance_Å": 5.35, "neighbours": 2, "spins": "opposed", "J_meV": -15.0}, {"pair": "V2–V2", "distance_Å": 3.51, "neighbours": 2, "spins": "parallel", "J_meV": -11.7}, {"pair": "V2–V2", "distance_Å": 4.07, "neighbours": 2, "spins": "parallel", "J_meV": -6.2}, {"pair": "V2–V2", "distance_Å": 5.37, "neighbours": 4, "spins": "parallel", "J_meV": 10.4}]}, "ground_state": {"method": "r²SCAN", "program": "dft", "energy_above_hull_meV_per_atom": null, "magnetic_order": "antiferromagnetic"}, "notes_on_the_results": {"notes": ["The state that began with all its spins parallel has lost its moments, and lies 49 meV per spin above this order in r²SCAN, which is far less than parallel spins do in the model. So its spins don't follow the model, and none of these values can be relied on.", "In this calculation it is a metal.", "All of one atom's couplings add up to: V1 +310, V2 +273 meV. In such a sum each counts as positive where it favours this order. The model fades them out between 12 and 24 Å, and each sum is of the faded ones, though the chief couplings are given whole. In the model, parallel spins lie 263 meV per spin above this order, with the structure held.", "In the model this order is stable against every small turn, so no spiral, canting or other order lies lower.", "Pairs with the small moments of V2 carry 78% of the couplings. Such moments change their size as they turn, which the model leaves out, so the temperatures are rough. Couplings that oppose this order cancel 31% of those that favour it. The Monte Carlo's figure is sensitive to errors in that share.", "The magnons are from linear spin-wave theory without anisotropy. The higher magnons would be broadened by the electrons' spin flips.", "The response is on a k-mesh of 360 points, with a smearing of 0.1 eV.", "A metal's distant couplings converge slowly. In our test on 142 metals of up to 16 atoms, by the force theorem, a k-mesh 1.5 times as fine, with the couplings faded out by 36 Å, changed the mean-field temperature by a median 1%. It changed those stiffnesses and magnon speeds that we would give as values by a median 3%, and one in ten by over 14%, and it reversed the order's stability against small turns in 9 of the metals.", "The remaining notes are on the crystal's structure and ground state.", "The energy above the hull isn't given, since it didn't pass our checks."]}, "run_times": {"this_property": ["r²SCAN single point (16 atoms, 60 k-points, spin-polarised, light settings): 22 s on 4 vCPUs (Intel Xeon).", "r²SCAN single point with exchange couplings (16 atoms, 360 k-points, spin-polarised): 10 min on 16 vCPUs (Intel Xeon).", "UppASD, classical Heisenberg Monte Carlo temperature scan with the model's ground state and spin waves (8 spins and 7,760 couplings per cell, supercells of some thousands of spins): 21 min on 4 vCPUs (AMD EPYC).", "Together these used 4.1 vCPU-hours."]}}